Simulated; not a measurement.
{"formula": "Sr3CaSn4O12", "space_group": "Pm", "property": "electronic permittivity and Born charges", "method": {"name": "HSE06 perturbation theory, with the ions held, on the structure from r²SCAN", "program": "dft", "known_error": "In our tests of HSE06 on 19 crystals without moments, the electronic permittivity was typically 2% from the measured one, and at worst 35% too low."}, "notes": ["The indices and the reflectance, at normal incidence, hold well below the gap and above the vibrations, and the polarisability is by Clausius and Mossotti's relation. A single permittivity is a mean over directions, and the single index and the reflectance follow from the mean electronic permittivity. The principal indices are listed lowest first, and the birefringence is their spread.", "Tensors have x along a and y in the plane of a and b, and a Born tensor is that of the atom at its site's listed position, with a row for each direction of the field. An element's sites are numbered in the structure's order.", "The structure's stability wasn't tested in HSE06.", "The values leave out spin–orbit coupling.", "The remaining notes are on the crystal's structure and ground state.", "The gap in r²SCAN is typically 20 to 30% too narrow, by our tests."], "structure": {"cell": {"a": 5.672, "b": 8.047, "c": 5.721, "beta": 89.93}, "sites": [["Sr", "1a", 0, 0, 0], ["Sr", "1a", 0.4836, 0, 0.4932], ["Sr", "1b", 0.4975, 0.5, 0.5594], ["Ca", "1b", 0.9841, 0.5, 0.0738], ["Sn", "2c", 0.4922, 0.2523, 0.0279], ["Sn", "2c", 0.993, 0.2517, 0.5307], ["O", "1a", 0.5627, 0, 0.0372], ["O", "1a", 0.9206, 0, 0.5507], ["O", "1b", 0.0632, 0.5, 0.4916], ["O", "1b", 0.4007, 0.5, 0.0158], ["O", "2c", 0.2069, 0.2113, 0.244], ["O", "2c", 0.2836, 0.2151, 0.7393], ["O", "2c", 0.708, 0.288, 0.3127], ["O", "2c", 0.787, 0.299, 0.8224]], "relaxed_in": "r²SCAN", "starting_structure": "a calculated one from the Materials Project"}, "values": {"electronic_permittivity": 3.8, "refractive_index": 1.95, "principal_refractive_indices": [1.947, 1.947, 1.953], "birefringence": 0.006, "reflectance_below_the_gap": 0.104, "electronic_polarisability_Å3_per_formula_unit": 30.1, "electronic_permittivity_tensor": [[3.81, 0, 0], [0, 3.79, 0], [0, 0, 3.79]], "born_charges_e": [{"site": "Sr1", "mean": 2.49, "tensor": [[2.56, 0, 0.14], [0, 2.43, 0], [0.15, 0, 2.49]]}, {"site": "Sr2", "mean": 2.48, "tensor": [[2.52, 0, -0.11], [0, 2.46, 0], [-0.12, 0, 2.47]]}, {"site": "Sr3", "mean": 2.5, "tensor": [[2.54, 0, -0.09], [0, 2.5, 0], [-0.12, 0, 2.46]]}, {"site": "Ca", "mean": 2.47, "tensor": [[2.5, 0, 0.12], [0, 2.44, 0], [0.16, 0, 2.47]]}, {"site": "Sn1", "mean": 4.32, "tensor": [[4.3, 0.34, 0.21], [-0.28, 4.32, -0.05], [-0.17, -0.06, 4.35]]}, {"site": "Sn2", "mean": 4.33, "tensor": [[4.34, -0.34, -0.21], [0.23, 4.33, -0.13], [0.19, -0.01, 4.32]]}, {"site": "O1", "mean": -2.28, "tensor": [[-1.94, 0, 0.03], [0, -3.12, 0], [0.07, 0, -1.78]]}, {"site": "O2", "mean": -2.28, "tensor": [[-1.94, 0, -0.04], [0, -3.11, 0], [-0.08, 0, -1.79]]}, {"site": "O3", "mean": -2.27, "tensor": [[-1.94, 0, -0.04], [0, -3.1, 0], [-0.09, 0, -1.77]]}, {"site": "O4", "mean": -2.25, "tensor": [[-1.92, 0, 0.05], [0, -3.07, 0], [0.1, 0, -1.77]]}, {"site": "O5", "mean": -2.27, "tensor": [[-2.46, 0, 0.62], [-0.01, -1.85, -0.06], [0.63, -0.07, -2.51]]}, {"site": "O6", "mean": -2.27, "tensor": [[-2.46, -0.03, -0.62], [-0.01, -1.84, -0.06], [-0.64, -0.06, -2.51]]}, {"site": "O7", "mean": -2.28, "tensor": [[-2.47, -0.01, -0.64], [0, -1.84, -0.06], [-0.65, -0.05, -2.53]]}, {"site": "O8", "mean": -2.26, "tensor": [[-2.44, 0.03, 0.59], [0.02, -1.82, -0.05], [0.62, -0.06, -2.51]]}]}, "ground_state": {"method": "r²SCAN", "program": "dft", "energy_above_hull_meV_per_atom": 8, "magnetic_order": "none"}, "run_times": {"this_property": ["HSE06 single point (20 atoms, 3×3×3 k-mesh): 20 s on 16 vCPUs (AMD EPYC).", "HSE06 DFPT permittivity and Born charges with their ground state (20 atoms, 3×3×3 k-mesh, further k-points of its own for the field's response): 2.2 min on 16 vCPUs (Intel Xeon).", "Together these used 41 vCPU-minutes."]}}